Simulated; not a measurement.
{"formula": "SiCl3F", "space_group": "Pnma", "property": "refractive index and optical absorption", "method": {"name": "r²SCAN+rVV10 by independent particles, moved to HSE06's gap, without excitons, local fields, phonons or spin–orbit coupling", "program": "dft", "known_error": "In our tests on three crystals of molecules or rare-gas atoms the refractive index was 6 to 9% too high, partly because their relaxed cells are denser than the measured ones."}, "notes": ["The onsets rest on HSE06's gap, which is too narrow in such crystals, and leave out excitons, which lower a real edge and so take back much of that error, or reverse it. In our two tests, that gap lay 0.3 and 0.4 eV above the measured edge of absorption.", "The remaining notes are on the crystal's structure and ground state.", "In a crystal of molecules, the gap in r²SCAN+rVV10 was typically 35 to 45% narrower than by G₀W₀ in our tests."], "caution": "The crystal's structure or ground state is in some doubt; see the notes after the results.", "values": {"refractive_index_at_long_wavelengths": 1.56, "electronic_permittivity": 2.45, "refractive_index_at_589_nm": 1.58, "refractive_index_at_589_nm_by_polarisation": {"along a": 1.52, "along b": 1.61, "along c": 1.6}, "birefringence_at_long_wavelengths": 0.089, "birefringence_at_589_nm": 0.095, "abbe_number": 56, "onset_of_direct_absorption_at_1_per_μm_eV": 7.67, "onset_above_band_gap_eV": 0.34, "onset_of_direct_absorption_at_10_per_μm_eV": 8.11, "direct_absorption_at_589_nm_per_μm": 0, "efficiency_of_an_ideal_solar_cell_0.5_μm_thick_by_direct_absorption_percent": 0.0}, "structure": {"cell": {"a": 9.08, "b": 9.224, "c": 6.234}, "sites": [["Si", "4c", 0.0571, 0.25, 0.0998], ["Cl", "4c", 0.1695, 0.25, 0.8218], ["Cl", "8d", 0.1013, 0.0696, 0.2701], ["F", "4c", 0.3873, 0.25, 0.4525]], "relaxed_in": "r²SCAN+rVV10", "starting_structure": "a calculated one, made by putting other elements into a structure from the Materials Project or the Crystallography Open Database and relaxing it with the learned potential PET-OMat"}, "ground_state": {"method": "r²SCAN+rVV10", "program": "dft", "energy_above_hull_meV_per_atom": 17, "magnetic_order": "none"}, "notes_on_the_results": {"notes": ["Every transition is moved up by 0.87 eV, which makes the least direct gap 7.36 eV, as in HSE06. The band gap in HSE06 is 7.32 eV, and without phonons nothing is absorbed between the two.", "The transition across r²SCAN+rVV10's least direct gap, at Γ, is forbidden or nearly so: its Kane energy 2|p|²/m is under 0.01 eV. The first transition at that point whose mean Kane energy is 1 eV or more lies 0.20 eV higher.", "Direct absorption that is under 1 per μm, but can still matter in a thick piece, begins at the least direct gap of 7.36 eV.", "Some polarisation reaches 1 per μm at 7.58 eV, and at 8.00 eV all of them do, a spread of 0.42 eV. By axis, it is first reached at 8.00 eV along a, 7.58 eV along b and 7.68 eV along c.", "Up to 14 eV, the mean ε₂, smoothed by 0.1 eV, has peaks of 1.4 at 8.5 eV, 4.0 at 9.5 eV, 5.4 at 10.6 eV and 4.6 at 12.2 eV.", "The remaining notes are on the crystal's structure and ground state.", "The crystal's relaxation moved far from the starting structure."]}, "run_times": {"this_property": ["HSE06 single point with band energies (20 atoms, 12 k-points, bands at 7 k-points): 23 s on 16 vCPUs (Intel Xeon).", "r²SCAN+rVV10 single point with independent-particle optics (20 atoms, 45 k-points, 166 bands, k·p interpolation between the k-points): 62 s on 4 vCPUs (Intel Xeon).", "r²SCAN+rVV10 single point with independent-particle optics (20 atoms, 45 k-points, 1 k-point for the optics, 59 empty bands): 35 s on 4 vCPUs (Intel Xeon).", "Together these used 13 vCPU-minutes."]}}